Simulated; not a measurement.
{"material": "amorphous SiO₂", "defect": "Cr in place of Si", "method": "These results are calculated by density functional theory, in the hybrid HSE06 unless a key names another functional. The film is modelled by 6 periodic cells, with no surface, which were chosen from 12 for a low energy, a wide gap and few dangling bonds. First the learned potential PET-MAD-S 1.6 quenched them from the melt at about 80 K/ps, with springs to keep hot anions from pairing. r²SCAN then aged each by keeping whichever of over 100 local disturbances lowered it, and r²SCAN+rVV10 relaxed it to zero stress. Plain r²SCAN then relaxed its atoms once more. Each site is a random Si atom of a cell. The film only relaxes about the defect, and isn't melted or annealed with it, so an impurity that was there during growth may be bonded otherwise. Our plane-wave PAW DFT code relaxed each charge at fixed volume and spin, first in r²SCAN (500 eV) from distorted starts and from the neighbouring charges' structures, and then in HSE06 (450 eV) from the best of those, at the k-point (¼, ¼, ¼), with Γ too for the band edges. Spin–orbit coupling and zero-point motion are left out. Charged cells have Kumagai and Oba's correction, and vertical levels that of Gake et al., both in our own code, with the film's dielectric constants from perturbation theory in r²SCAN, at Γ in one to three of its cells.", "known_error": "In our tests, mostly on vacancies, H and main-group guests in oxides and nitrides, a site's thermodynamic level in HSE06 moved by 0.05 eV in VASP at the same structures (root mean square), by 0.2 in a cell four times as large, and by 0.2 with 60% more starts, which moved a mean of six sites by 0.1. Most hardly moved, and a few by 1 eV or more. Those starts moved HSE06's vertical levels by 0.4 eV, and formation energies in both HSE06 and r²SCAN by 0.2, apart from two sites in Si₃N₄. Where we compared them, HSE06's gaps of such cells lay from about 1.5 eV under measured ones (SiO₂ and AlN) to about 1 over (Nb₂O₅), so whether a level near an edge is in a real film's gap isn't settled.", "check_against_measurements": "In HSE06, eleven vertical levels in amorphous oxides were 0.9 eV from measured absorption, photoemission and detrapping energies (root mean square), which misses our bar of 0.6, though an absorption also has the attraction that these leave out. The error in a change was 1.2 eV, against 2.1 for predicting none. HSE06's thermodynamic levels in two silicate glasses failed against redox potentials in melts: under 80% of pairs were in order, and changes were worse than predicting none. A melt compensates each charge and these cells don't, and the errors follow the defect's charge, by about 1 eV for each unit.", "warnings": ["Some of these results are doubtful; see the notes after them."], "definitions": "A level is the Fermi level at which two relaxed charges are equal in energy, whatever barrier lies between them. A vertical level keeps the atoms of its first charge, and has no attraction between electron and hole. Each method's edges are its own highest filled and lowest empty levels of the same cell with nothing added. They can be tail states, and they and the film's own traps can lie on the miscoordinated atoms that a fast quench leaves. U is the level at which a charge gains an electron less that at which it loses one. It is given only at sites where every carrier is on or beside the defect, and the spin on the Cr changes in both steps with no bond between anions made or broken, so its mean needn't be the difference of the mean levels. A carrier counts as spread if under about half of it lies in a sphere of 15 atoms' volume. So small a cell can't hold a shallow, hydrogen-like state. A state with no unpaired electron is spin-restricted. Each method has its own state of each charge, which is the lowest that it found, except that one with a spread carrier has to be 0.7 eV lower to count, and one with a carrier trapped elsewhere 0.5 eV. Charges that weren't tried can be lower, as the film itself can trap further carriers. A bond is any contact within 0.45 Å of the covalent radii's sum that no third atom bridges at over 80°. Formation energies have the Fermi level at the method's own valence edge, and exchange atoms with bcc Cr and Si. They leave out what the glass itself gained, where undoing the defect shows a gain. If the Cr held all the change, its formal valence would be the charge plus 4. An atom's spin or share is that in its Voronoi cell.", "charges_tried": ["+2", "+1", "0", "−1", "−2"], "site": "6 of 6", "place_angstrom": [1.14, 10.05, 10.3], "bonds_of_the_Si_that_was_there_in_r2scan": "O at 1.61, O at 1.61, O at 1.62, O at 1.62 Å", "the_host_cells_atoms_by_number_of_bonds_in_r2scan": {"O": {"2": 72}, "Si": {"4": 36}}, "structure_before_relaxing_made_from_the_r2scan_host": {"lattice_angstrom": [[11.895, -0.315, -0.535], [-0.315, 11.763, -0.245], [-0.535, -0.245, 11.568]], "positions_angstrom": {"O1": [7.01, 2.31, 7.44], "O2": [3.79, 7.68, 5.48], "O3": [6.27, 6.72, 5.61], "O4": [5.13, 6.77, 0.76], "O5": [3.93, 9.84, 2.13], "O6": [6.2, 2.15, 0.77], "O7": [4.77, 0.91, 2.58], "O8": [8.99, 0.63, 6.83], "O9": [10.83, 5.07, 5.82], "O10": [11.4, 1.51, 8.77], "O11": [4.18, 3.23, 3.4], "O12": [0.66, 2.2, 5.0], "O13": [10.05, 10.08, 6.47], "O14": [0.04, 6.63, 8.41], "O15": [2.13, 10.5, 0.28], "O16": [8.41, 5.44, 6.81], "O17": [2.08, 1.24, 6.97], "O18": [3.14, 10.77, 6.29], "O19": [2.69, 3.73, 0.5], "O20": [10.22, 3.77, 8.01], "O21": [8.09, 3.7, -0.16], "O22": [11.34, 9.87, 0.41], "O23": [8.19, 1.07, -0.55], "O24": [7.39, 6.51, 1.95], "O25": [7.14, 1.1, 5.07], "O26": [2.71, 5.65, 10.67], "O27": [1.07, 5.8, 0.58], "O28": [11.13, 7.71, 5.82], "O29": [10.66, 0.18, 4.89], "O30": [2.34, 1.82, 2.39], "O31": [4.39, 5.68, 4.0], "O32": [10.57, 6.44, 10.13], "O33": [2.72, 7.92, 7.86], "O34": [10.15, 0.17, 10.63], "O35": [3.76, 1.35, 0.21], "O36": [8.92, 3.07, 5.81], "O37": [5.31, 3.92, 5.64], "O38": [3.78, 5.61, 7.1], "O39": [8.96, 4.37, 2.26], "O40": [5.44, 11.28, 0.52], "O41": [9.53, -0.34, 1.28], "O42": [0.64, 4.11, 9.96], "O43": [2.88, 8.02, 0.55], "O44": [6.59, 4.36, 3.34], "O45": [10.07, 8.13, 8.19], "O46": [5.7, 10.63, 5.77], "O47": [10.46, 4.79, 0.2], "O48": [4.04, 7.93, 10.1], "O49": [5.84, 2.22, 9.77], "O50": [2.49, 10.02, 9.41], "O51": [0.55, 3.34, 7.46], "O52": [8.44, 6.0, 4.28], "O53": [2.68, 3.6, 5.96], "O54": [6.37, 9.0, 1.28], "O55": [4.45, 3.1, 7.88], "O56": [3.46, 1.0, 4.77], "O57": [0.42, 8.62, 10.13], "O58": [10.0, 2.28, 0.91], "O59": [5.52, 7.82, 3.32], "O60": [1.1, 1.72, 0.12], "O61": [11.25, 7.17, 1.14], "O62": [8.12, 10.59, 4.76], "O63": [6.15, 10.86, 3.13], "O64": [8.51, 7.96, 6.07], "O65": [1.36, 9.08, 2.39], "O66": [5.13, 0.51, 7.88], "O67": [4.7, 9.65, 8.07], "O68": [0.16, 11.23, 9.79], "O69": [-0.16, 0.5, 3.05], "O70": [0.94, 11.39, 4.85], "O71": [10.65, 9.41, 2.6], "O72": [1.41, 6.48, 6.14], "Si73": [6.69, 2.12, 11.11], "Si74": [2.58, 0.16, 5.86], "Si75": [11.22, 7.31, 8.96], "Si76": [-0.22, 8.99, 2.05], "Si77": [2.59, 9.38, 1.37], "Si78": [11.45, 6.03, 0.0], "Si79": [4.05, 4.07, 6.67], "Si80": [5.48, 10.26, 1.8], "Si81": [9.93, 8.48, 6.62], "Si82": [5.12, 0.99, 1.01], "Si83": [6.65, 11.24, 4.6], "Si84": [9.39, 3.79, 0.82], "Si85": [8.01, 1.81, 6.27], "Si86": [10.57, 10.74, 1.59], "Si87": [7.88, 6.53, 5.71], "Si88": [9.61, 0.86, 0.18], "Si89": [4.62, 10.83, 6.95], "Si90": [1.51, 4.69, 11.2], "Si91": [9.32, 11.23, 5.64], "Si92": [5.01, 7.03, 4.63], "Si93": [6.11, 7.49, 1.82], "Si94": [2.91, 6.91, 6.63], "Si95": [7.85, 5.31, 2.94], "Si96": [2.47, 2.16, 0.8], "Si97": [-0.25, 3.35, 8.85], "Si98": [0.13, 0.71, 4.62], "Si99": [1.46, 2.62, 6.36], "Si100": [9.59, 4.33, 6.61], "Si101": [5.17, 4.27, 4.07], "Si102": [5.61, 2.02, 8.21], "Si103": [-0.3, 0.79, 10.53], "Si104": [3.52, 8.88, 8.88], "Si105": [3.64, 1.73, 3.36], "Si106": [3.45, 6.96, 11.27], "Si107": [-0.07, 6.61, 6.78], "Cr108": [1.14, 10.05, 10.3]}}, "gap_in_hse06_ev": 7.48, "gap_in_r2scan_ev": 6.37, "levels": [{"charges": "+2/+1", "above_valence_edge_in_hse06_ev": -0.33, "below_conduction_edge_in_hse06_ev": 7.81, "above_valence_edge_in_r2scan_ev": -0.56, "notes_on_hse06": ["Here it lies below the valence edge, so charge +2 is at best metastable."]}, {"charges": "+1/0", "above_valence_edge_in_hse06_ev": 1.52, "below_conduction_edge_in_hse06_ev": 5.97, "above_valence_edge_in_r2scan_ev": 1.18}, {"charges": "0/−1", "above_valence_edge_in_hse06_ev": 4.51, "below_conduction_edge_in_hse06_ev": 2.98, "above_valence_edge_in_r2scan_ev": 3.95}, {"charges": "−1/−2", "above_valence_edge_in_hse06_ev": 7.24, "below_conduction_edge_in_hse06_ev": 0.25, "above_valence_edge_in_r2scan_ev": 6.7}], "vertical_levels": [{"from_charge": "+2", "to_charge": "+1", "above_valence_edge_in_hse06_ev": 0.78, "below_conduction_edge_in_hse06_ev": 6.7}, {"from_charge": "+1", "to_charge": "+2", "above_valence_edge_in_hse06_ev": -1.36, "below_conduction_edge_in_hse06_ev": 8.84, "notes_on_hse06": ["Here it lies within the valence band."]}, {"from_charge": "+1", "to_charge": "0", "above_valence_edge_in_hse06_ev": 2.67, "below_conduction_edge_in_hse06_ev": 4.81}, {"from_charge": "0", "to_charge": "+1", "above_valence_edge_in_hse06_ev": 0.42, "below_conduction_edge_in_hse06_ev": 7.07}, {"from_charge": "0", "to_charge": "−1", "above_valence_edge_in_hse06_ev": 6.09, "below_conduction_edge_in_hse06_ev": 1.39}, {"from_charge": "−1", "to_charge": "0", "above_valence_edge_in_hse06_ev": 2.93, "below_conduction_edge_in_hse06_ev": 4.56}, {"from_charge": "−1", "to_charge": "−2", "above_valence_edge_in_hse06_ev": 8.73, "below_conduction_edge_in_hse06_ev": -1.25, "notes_on_hse06": ["Here it lies within the conduction band."]}, {"from_charge": "−2", "to_charge": "−1", "above_valence_edge_in_hse06_ev": 5.62, "below_conduction_edge_in_hse06_ev": 1.87}], "u_by_charge_in_hse06_ev": {"+1": 1.85, "0": 2.99, "−1": 2.73}, "states_in_hse06": [{"charge": "+2", "unpaired_electrons": 0, "formation_energy_in_r2scan_ev": 3.07, "correction_included_in_hse06_ev": 1.75, "bonds_of_the_added_Cr": "O at 1.61, O at 1.63, O at 1.64, O at 1.64 Å", "other_minima": [{"uncorrected_energy_over_this_in_hse06_ev": 0.56, "unpaired_electrons": 2, "carriers": "some trapped elsewhere in the film"}], "unpaired_electrons_tried_in_either_method": [0, 2], "starts": {"HSE06": 2, "r²SCAN": 14}, "largest_force_ev_per_angstrom": 0.028, "relaxed_positions_of_atoms_that_moved_over_0.15_angstrom": {"Si75": [11.07, 7.19, 8.92], "Si77": [2.63, 9.25, 1.47], "Si103": [-0.4, 0.92, 10.58]}}, {"charge": "+1", "unpaired_electrons": 1, "carriers": "on or beside the defect", "lowest_of_the_charges_tried_at_fermi_levels": "below 1.52 eV", "formation_energy_in_r2scan_ev": 2.51, "correction_included_in_hse06_ev": 0.47, "bonds_of_the_added_Cr": "O at 1.68, O at 1.68, O at 1.68, O at 1.68 Å", "atoms_with_most_spin": [{"atom": "Cr108", "spin": 0.95}], "unpaired_electrons_tried_in_either_method": [1], "starts": {"HSE06": 1, "r²SCAN": 7}, "largest_force_ev_per_angstrom": 0.011}, {"charge": "0", "unpaired_electrons": 2, "carriers": "on or beside the defect", "lowest_of_the_charges_tried_at_fermi_levels": "above 1.52 eV and below 4.51 eV", "formation_energy_in_r2scan_ev": 3.68, "bonds_of_the_added_Cr": "O at 1.74, O at 1.75, O at 1.75, O at 1.75 Å", "atoms_with_most_spin": [{"atom": "Cr108", "spin": 1.8}], "unpaired_electrons_tried_in_either_method": [0, 2], "starts": {"HSE06": 2, "r²SCAN": 11}, "largest_force_ev_per_angstrom": 0.013, "relaxed_positions_of_atoms_that_moved_over_0.15_angstrom": {"O15": [2.18, 10.54, 0.42], "O68": [0.02, 11.29, 9.7]}}, {"charge": "−1", "unpaired_electrons": 3, "carriers": "on or beside the defect", "lowest_of_the_charges_tried_at_fermi_levels": "above 4.51 eV and below 7.24 eV", "formation_energy_in_r2scan_ev": 7.63, "correction_included_in_hse06_ev": 0.34, "bonds_of_the_added_Cr": "O at 1.84, O at 1.84, O at 1.87, O at 1.90 Å", "atoms_with_most_spin": [{"atom": "Cr108", "spin": 2.74}], "unpaired_electrons_tried_in_either_method": [1, 3], "starts": {"HSE06": 2, "r²SCAN": 14}, "largest_force_ev_per_angstrom": 0.019, "relaxed_positions_of_atoms_that_moved_over_0.15_angstrom": {"O4": [5.28, 6.77, 0.68], "O5": [4.08, 9.69, 2.33], "O10": [11.31, 1.65, 8.75], "O15": [2.43, 10.51, 0.5], "O19": [2.61, 3.63, 0.39], "O22": [11.54, 9.95, 0.39], "O32": [10.5, 6.26, 10.05], "O43": [3.01, 7.94, 0.69], "O54": [6.5, 8.99, 1.36], "O57": [0.36, 8.46, 10.32], "O59": [5.62, 7.68, 3.31], "O60": [1.2, 1.46, -0.09], "O61": [11.3, 7.22, 1.01], "O68": [-0.22, 11.18, 9.4], "Si77": [2.74, 9.32, 1.48], "Si96": [2.46, 2.05, 0.67], "Si103": [-0.39, 0.75, 10.33], "Cr108": [1.03, 10.18, 10.42]}}, {"charge": "−2", "unpaired_electrons": 4, "carriers": "on or beside the defect", "lowest_of_the_charges_tried_at_fermi_levels": "above 7.24 eV", "formation_energy_in_r2scan_ev": 14.33, "correction_included_in_hse06_ev": 1.53, "bonds_of_the_added_Cr": "O at 1.98, O at 2.00, O at 2.02, O at 2.04 Å", "atoms_with_most_spin": [{"atom": "Cr108", "spin": 3.67}], "unpaired_electrons_tried_in_either_method": [0, 2, 4], "starts": {"HSE06": 2, "r²SCAN": 21}, "largest_force_ev_per_angstrom": 0.022, "relaxed_positions_of_atoms_that_moved_over_0.15_angstrom": {"O1": [6.98, 2.44, 7.35], "O5": [4.06, 9.69, 2.31], "O10": [11.01, 1.77, 8.99], "O11": [4.05, 3.25, 3.32], "O13": [9.74, 10.05, 6.75], "O15": [2.39, 10.63, 0.55], "O18": [3.3, 10.83, 6.21], "O20": [10.19, 3.96, 8.01], "O22": [11.44, 9.95, 0.49], "O28": [11.03, 7.83, 5.95], "O29": [10.86, 0.1, 5.27], "O30": [2.3, 1.78, 2.24], "O31": [4.24, 5.68, 4.01], "O32": [10.35, 6.1, 10.09], "O33": [2.81, 8.05, 7.86], "O37": [5.15, 3.9, 5.61], "O39": [8.85, 4.23, 2.36], "O42": [0.71, 4.18, 9.83], "O45": [9.82, 7.93, 8.29], "O46": [5.85, 10.75, 5.77], "O47": [10.54, 4.69, 0.47], "O50": [2.83, 10.28, 9.37], "O51": [0.38, 3.15, 7.48], "O53": [2.55, 3.66, 6.1], "O57": [0.04, 8.48, 10.54], "O58": [9.95, 2.17, 1.05], "O60": [1.18, 1.56, -0.12], "O62": [8.24, 10.73, 4.71], "O67": [4.9, 9.63, 7.97], "O68": [-0.2, 11.36, 9.23], "O69": [-0.33, 0.43, 3.26], "O72": [1.37, 6.65, 6.22], "Si75": [11.05, 7.23, 9.13], "Si81": [9.76, 8.45, 6.78], "Si84": [9.4, 3.69, 0.94], "Si91": [9.3, 11.25, 5.81], "Si96": [2.46, 2.08, 0.63], "Si98": [0.15, 0.62, 4.77], "Si101": [5.01, 4.27, 4.04], "Si103": [-0.43, 0.76, 10.36], "Si104": [3.63, 9.03, 8.89], "Si107": [-0.11, 6.75, 6.88], "Cr108": [1.07, 10.22, 10.31]}}], "notes_on_the_results": {"warnings": ["HSE06 often shares a hole between two O in silica, as at five of our six sites of Al there, where spin resonance finds it on one."]}}